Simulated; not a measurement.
{"formula": "K3La2PuS6", "space_group": "C2/m", "property": "magnetic ground state among collinear orders", "method": {"name": "r²SCAN+rVV10", "program": "dft", "known_error": "On compounds of Ce, Yb and the actinides in our tests, it told rightly whether a magnet has a net moment or is an antiferromagnet in 29 of 41, and gave moments to 30 of 43 that have no magnetic order."}, "notes": ["The moments are spins alone, and a site's is that within a sphere whose radius is about 0.4 of its atom's shortest bond.", "The values with spin–orbit coupling rest on a further run, with no atom moved and the spins started along c. All the others leave it out. A small change in an actinide's spin doesn't show that the coupling matters little.", "A partly filled 5f shell has several states in r²SCAN, and a calculation can end in one that is up to 0.1 eV per atom above the lowest, with another gap and another ranking of the magnetic orders.", "The moments on plutonium are the spins alone, without the orbital moment, which opposes the spin and is usually as large or larger. The real moments on plutonium, and their order, may be quite different, or they may vanish. With five 5f electrons plutonium's real moment is about 1 μB at most, and with six it is zero, so a larger spin here doesn't mean a larger real moment.", "r²SCAN puts the filled 5f levels of plutonium too high and the empty ones too low, so the real gap may be much wider than r²SCAN's.", "With spin–orbit coupling a gap in r²SCAN+rVV10 is usually too narrow, so it needn't be nearer the real one than the gap without."], "caution": "Some of these results are doubtful; see the notes after them.", "values": {"magnetic_order": "ferromagnetic", "kind_of_order_is_decided_in_this_method": false, "net_moment_μB_per_formula_unit": 5.0, "magnetisation_T": 0.17, "site_moments_μB": {"Pu": 4.74}, "with_spin_orbit": {"sizes_of_spin_moments_μB": {"Pu": 4.57}, "net_spin_moment_μB_per_formula_unit": 4.86}, "without_it_on_the_same_k_points": {"sizes_of_spin_moments_μB": {"Pu": 4.74}, "net_spin_moment_μB_per_formula_unit": 5.0}, "list_of_orders": [{"order": "spins opposed in all of the Pu–Pu pairs at 7.31 Å, half at 7.33 Å and all at 7.65 Å", "energy_meV_per_magnetic_atom": -0.4}, {"order": "spins opposed in all of the Pu–Pu pairs at 7.31 Å, half at 7.33 Å and none at 7.65 Å", "energy_meV_per_magnetic_atom": -0.2}, {"order": "parallel spins", "energy_meV_per_magnetic_atom": 0}, {"order": "spins opposed in none of the Pu–Pu pairs at 7.31 Å, none at 7.33 Å and all at 7.65 Å", "energy_meV_per_magnetic_atom": 0.1}]}, "structure": {"cell": {"a": 7.31, "b": 12.71, "c": 7.649, "beta": 108.66}, "sites": [["K", "2a", 0, 0, 0], ["K", "4g", 0, 0.3329, 0], ["La", "4h", 0, 0.1666, 0.5], ["Pu", "2d", 0, 0.5, 0.5], ["S", "4i", 0.2441, 0, 0.7099], ["S", "8j", 0.2327, 0.3367, 0.7102]], "relaxed_in": "r²SCAN+rVV10", "starting_structure": "a calculated one from the Alexandria database"}, "ground_state": {"method": "r²SCAN+rVV10", "program": "dft", "energy_above_hull_meV_per_atom": 2}, "notes_on_the_results": {"notes": ["By their coarse meshes of k-points, the list's energies can be several meV off.", "The magnetic order is undecided, since the lowest states are too close to rank with confidence. One of them has opposed spins and no net moment, and the values are for another. The spins lie 7.3 Å or more apart and hardly couple, so they would be paramagnetic at all but the lowest temperatures.", "No state is clearly lower than this one, of those found from six collinear starts. The list's distances and energies, per Pu, are from rougher runs with fewer k-points, on the structure relaxed from parallel spins. With the two compared states relaxed and with the full k-points, the lowest of them lies 0.3 meV per Pu below this state, which is too little to count. The list leaves out further states, from +0.3 up."]}}